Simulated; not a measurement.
{"formula": "Ti2CoIr2PdAl2", "space_group": "P-4m2", "property": "magnetic ground state among collinear orders", "method": {"name": "r²SCAN", "program": "dft", "known_error": "On metals of V to Ni other than oxides and halides in our tests, it told rightly whether a magnet has a net moment or is an antiferromagnet in 82 of 96, made strong magnets' net moments 14% too large on average, and gave moments to 13 of 22 that have no magnetic order. Its competing phases and elements may have used any of our builds. Put on one zero, their energies agreed within 0.13 meV per atom in nine of ten, but about one magnetic run in fifty ended in another state."}, "notes": ["The moments are spins alone, and a site's is that within a sphere whose radius is about 0.4 of its atom's shortest bond.", "A label such as Ir2 counts that element's sites, in the structure's order.", "The values with spin–orbit coupling rest on a further run, with no atom moved and the spins started along c. All the others leave it out.", "r²SCAN puts the magnetic metals Cr, Fe and Co too low in energy beside many of their compounds, so one that has been made can seem unstable, most of all where that element is among its competing phases.", "Plain r²SCAN's moments in the antiferromagnetic metals that we tested were about right where the measured ones are large, but 1 to 2 μB too high where those are about 2 μB or less. Plain r²SCAN also gives moments, small or large, to many metals that have no magnetic order."], "caution": "Some of these results are doubtful; see the notes after them.", "values": {"magnetic_order": "antiferromagnetic", "kind_of_order_is_decided_in_this_method": true, "net_moment_μB_per_formula_unit": 0.0, "site_moments_μB": {"Co": [1.58, -1.58], "Ir2": [0.08, -0.08]}, "with_spin_orbit": {"sizes_of_spin_moments_μB": {"Co": 1.6}}, "without_it_on_the_same_k_points": {"sizes_of_spin_moments_μB": {"Co": 1.6}}, "list_of_orders": [{"order": "the ground state's order (spins opposed in all of the Co–Co pairs at 4.27 Å and none at 6.16 Å)", "energy_meV_per_magnetic_atom": -6.1}, {"order": "parallel spins", "energy_meV_per_magnetic_atom": 0}, {"order": "spins opposed in all of the Co–Co pairs at 4.27 Å and half at 6.16 Å", "energy_meV_per_magnetic_atom": 12.9}, {"order": "spins opposed in all of the Co–Co pairs at 4.27 Å and all at 6.16 Å", "energy_meV_per_magnetic_atom": 37}]}, "structure": {"cell": {"a": 4.272, "c": 6.155}, "sites": [["Ti", "2g", 0, 0.5, 0.2403], ["Co", "1a", 0, 0, 0], ["Ir", "1b", 0.5, 0.5, 0], ["Ir", "1d", 0, 0, 0.5], ["Pd", "1c", 0.5, 0.5, 0.5], ["Al", "2g", 0, 0.5, 0.7553]], "relaxed_in": "r²SCAN", "starting_structure": "a calculated one from the Open Quantum Materials Database"}, "ground_state": {"method": "r²SCAN", "program": "dft", "energy_above_hull_meV_per_atom": 14}, "notes_on_the_results": {"notes": ["By their coarse meshes of k-points, the list's energies can be several meV off.", "Spins are opposed in all of the Co–Co pairs at 4.27 Å and in none at 6.04 Å. The spins form alternating (110) layers, 3.0 Å apart.", "This is the lowest state found from eight collinear starts. The list's distances and energies, per Co, are from rougher runs with fewer k-points, on the structure relaxed from parallel spins. With the full k-points, and relaxed only where that promised a gain, this state lies 6.8 meV per Co below parallel spins. Relaxing this order promised next to no gain, so its structure is the one to which the parallel start relaxed. The list leaves out further states, from +38 up."]}}